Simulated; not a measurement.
{"formula": "Mg2Ti3O8", "space_group": "P6_3mc", "property": "point defect", "of": {"defect": "Ti on Mg's site", "site": ["Mg", "2b", "1/3", "2/3", 0.3931]}, "method": {"name": "DD-RSH-CAM supercell at one k-point, with the atoms held where r²SCAN left them after a search in PBEsol, and corrected for its size", "program": "VASP 6.6.1, with our DFT code for the band gap and the permittivities, and pydefect 0.10.1 for the correction"}, "notes": ["Charges from +2 to 0 were calculated, in a supercell of 78 atoms whose images lie 10.2 Å apart. There, at one mean-value k-point, away from Γ, VASP relaxed eleven defect structures with PBEsol, and then, with r²SCAN, the best at each charge that the defect held. A relaxation stops, often at its first step in the second functional, once it is predicted to gain under 4 meV more in the first or 8 meV in the second, and that gain is counted. One that runs out of steps may have up to 50 meV left. The size correction (after Kumagai and Oba) uses a static permittivity of 8 to 83 by axis. Of two sites it is on the one that is lowest at a charge of +2, by 0.51 eV in PBEsol. Its other charges were started only there, and on another site its levels may differ.", "Where Ti has a partly filled d or f shell, its levels are less sure, since its structures and spins come from semilocal functionals, and a hybrid too can misplace such a shell.", "Each charge's spin was chosen at a k-point that splits degenerate levels, and in PBEsol unless another came close there, so a higher one may be the true one. Only the nearest neighbours are listed, so longer bonds may be left out.", "The remaining notes are on the crystal's structure and ground state.", "In a wide-gap oxide of Ti, V, Nb, Ta, Mo or W, the gap in r²SCAN is typically 0 to 15% below the measured edge of absorption, by our tests."], "caution": "Some of these results are doubtful; see the notes after them.", "structure": {"cell": {"a": 5.915, "c": 9.341}, "sites": [["Mg", "2b", "1/3", "2/3", 0], ["Mg", "2b", "1/3", "2/3", 0.3931], ["Ti", "6c", 0.1628, 0.8372, 0.6726], ["O", "2a", 0, 0, 0.0649], ["O", "2b", "1/3", "2/3", 0.7856], ["O", "6c", 0.1634, 0.8366, 0.2713], ["O", "6c", 0.4811, 0.5189, 0.5503]], "relaxed_in": "r²SCAN", "starting_structure": "a calculated one from the Materials Project"}, "values": {"host_band_gap_eV": 5.76, "stable_charges": null, "transition_levels": [{"charges": "+2/+1", "above_valence_band_eV": null, "below_conduction_band_eV": null}, {"charges": "+1/0", "above_valence_band_eV": null, "below_conduction_band_eV": null}]}, "ground_state": {"method": "r²SCAN", "program": "our DFT code", "energy_above_hull_meV_per_atom": 48, "magnetic_order": "none"}, "notes_on_the_results": {"notes": ["VASP then ran DD-RSH-CAM on three of the defect's structures and on the perfect cell, with the atoms held. Those are the states that were stable in r²SCAN or might become so, with any other spin that lay lowest in PBEsol but that neither of the two could hold, and the hybrid hasn't tested any other charge. The valence-band top is the perfect cell's highest level, moved by r²SCAN's step from its k-point to the true top, and the gap of 5.8 eV is DD-RSH-CAM's by our DFT code. DD-RSH-CAM's share of exact exchange falls from 100% at short range to 22% at long range, which is the inverse of the crystal's electronic permittivity, and is half way between at 0.3 Å. Where a band edge is made of d levels whose shell isn't full, DD-RSH-CAM's gap can be far too wide: by 1 to 3 eV in the monoxides from MnO to NiO (Liu et al., 2020, J. Phys.: Condens. Matter 32, 015502). In our tests it is 0.7 eV too wide in TiO₂, whose shell is empty, and in LiCoO₂, whose cobalt has no moment, it is 6.5 eV where HSE06 gives 4.2.", "The study in r²SCAN has these doubts. An electron traps itself beside it by 0.56 eV, and in the perfect crystal by 0.52 eV, so the defect hardly binds it, and the energy and levels at a charge of +1 aren't counted. The hybrid ran only on its structures, so a level beside a charge of +1 isn't settled here either.", "As the Fermi level rises through the gap, the defect's charge seems to go from +2 to +1, then 0. (+2/+1) isn't settled, and came out 4.58 eV above the valence-band top and 1.18 eV below the conduction-band bottom. (+1/0) isn't settled: at a charge of 0, a further electron may well be held like the one before it, but this method can't show by how much. It isn't known whether the defect can turn negative.", "Counting from the valence-band top, the study from r²SCAN's energies, in HSE06's gap of 4.4 eV, has (+2/+1) at 3.84 eV; (+1/0) not settled. That puts (+2/+1) 0.56 eV below HSE06's conduction-band bottom. That study's energy at a charge of +1 isn't plain r²SCAN's, whose self-interaction tends to spread a carrier. The trapped electron's energy is taken from its orbital, as calculated in the same structure without that carrier. Not all of that study's levels are settled.", "At a charge of +2, it has 6 O at 1.93 to 2.04 Å, where Mg had 6 O at 2.08 to 2.11 Å. At a charge of +1, with one unpaired electron and 91% of the atoms' spin on one Ti, it has 6 O at 1.90 to 2.09 Å, where Mg had 6 O at 2.08 to 2.11 Å.", "At a charge of +1, DD-RSH-CAM leaves a force of 1.7 eV/Å, net of any in the perfect cell, on an atom, so that state might gain up to some tenths of an eV by relaxing. With self-interaction taken out, the study in r²SCAN traps an electron 0.56 eV from the conduction-band bottom, at a charge of +1. Methods can differ by half an eV or more on such a carrier, even on one structure.", "The remaining notes are on the crystal's structure and ground state.", "Learned potentials relaxed some other structures of this formula and put them higher, and DFT didn't calculate them, so one may still be lower."], "on_the_method": {"known_error": "This sort of defect wasn't checked systematically, but donors' levels deeper than 0.1 eV were 0.4 eV from measured ones on average, and anion vacancies' 0.2 eV."}}, "run_times": {"this_property": ["Our DFT code, r²SCAN DFPT permittivity and Born charges with their ground state (26 atoms, 48 k-points, further k-points of its own for the field's response): 22 s on 16 vCPUs (AMD EPYC).", "Our DFT code, RPA@r²SCAN dielectric matrix at one q-point with its ground state (26 atoms, 4 k-points, 1,181 empty bands, 150 eV screening cutoff): 29 s on 16 vCPUs (AMD EPYC).", "Our DFT code, DD-RSH-CAM single point (26 atoms, 32 k-points): 68 s on 16 vCPUs (Intel Xeon 6975P-C).", "Our DFT code, DD-RSH-CAM's screened stand-in single point with band energies (26 atoms, 32 k-points, bands at 1 k-point): 94 s on 16 vCPUs (Intel Xeon).", "Our DFT code, r²SCAN single point (26 atoms, 48 k-points): 7 s on 4 vCPUs (Intel Xeon 6975P-C).", "Our DFT code, HSE06 single point with band energies (26 atoms, 32 k-points, bands at 1 k-point): 62 s on 16 vCPUs (AMD EPYC).", "Our DFT code, r²SCAN single point with band energies (26 atoms, 75 k-points, bands at 4 k-points): 15 s on 4 vCPUs (Intel Xeon 6975P-C).", "Our DFT code, r²SCAN DFPT Γ-point phonons, permittivity and Born charges with their ground state (26 atoms, 48 k-points, further k-points of its own for the field's response): 72 s on 16 vCPUs (AMD EPYC).", "pydefect, finite-size charge corrections, 18 runs: 2 to 6 s each on 4 vCPUs, summing to 47 s.", "Its runs, timed or not, include those on the perfect crystal, and the semilocal search for the defect's structures."]}}